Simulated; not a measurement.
{"formula": "LiNO3", "space_group": "R-3c", "property": "surface energy and band edges", "of": {"face": "(1 0 -1 1)", "termination": "half a plane of LiO2, with NO at 1.02 Å beneath it as cut"}, "method": {"name": "r²SCAN on a slab, with HSE06 for the band edges that are marked so", "program": "dft", "known_error": "In our tests on ten faces, ionisation energies were on average 0.4 eV off in HSE06 and 0.8 in r²SCAN, and up to 1.1 and 1.7 too low (MgO), and seven faces' affinities 0.3 and 0.4 eV off on average, and up to 0.9 and 1.2; the surface energy is untested."}, "notes": ["The band edges are the crystal's own, and leave out the face's states in the gap.", "The cut leaves half of one plane on each side, and a face that ends in a whole plane can have very different values.", "The cut breaks 20.7 Li–O (2.14 Å) bonds per nm², for the two new faces together.", "The slab is bare and stoichiometric. A learned potential (PET-OMat) chose its cut and starting positions, from which r²SCAN relaxed it, with its middle held. A reconstruction may have been missed.", "The remaining notes are on the crystal's structure and ground state.", "The gap in r²SCAN is typically 20 to 30% too narrow, by our tests."], "caution": "Some of these results are doubtful; see the notes after them.", "structure": {"cell": {"a": 4.676, "c": 14.959}, "sites": [["Li", "6b", 0, 0, 0], ["N", "6a", 0, 0, 0.25], ["O", "18e", 0.2675, 0, 0.25]], "relaxed_in": "r²SCAN", "starting_structure": "a calculated one from the Materials Project", "slab": {"atoms": 100, "thickness_A": 19.5, "surface_cell": {"a": 5.67, "b": 8.71, "gamma": 102.0}}}, "values": {"surface_energy_J_per_m2": 0.41, "ionisation_energy_eV": 7.73, "electron_affinity_eV": 4.06, "ionisation_energy_hse06_eV": 8.77, "electron_affinity_hse06_eV": 3.58, "gap_at_face_eV": 3.39, "filled_surface_states_above_valence_top_eV": 0.28, "tensile_surface_stress_averaged_over_directions_N_per_m": 0.3, "outer_atoms_move_out_from_slab_middle_A": {"Li": -0.46, "O": {"least": -0.21, "greatest": -0.07}}}, "ground_state": {"method": "r²SCAN", "program": "dft", "energy_above_hull_meV_per_atom": 0, "magnetic_order": "none"}, "notes_on_the_results": {"notes": ["Relaxing moves O atoms by up to 1.8 Å, so the values are of a face that has rearranged, and may no longer end as it was cut.", "Another cut of this face gives 0.37 J/m²."]}, "run_times": {"this_property": ["The learned potential PET-OMat, first guess at the structure, which DFT may not use (10 atoms): 15 s on 4 vCPUs (AMD EPYC).", "The learned potential PET-OMat, screening and relaxations of candidate slabs, 3 runs (at most 128 atoms): from 99 s (1 face) to 6.0 min (13 faces) on 16 vCPUs, summing to 10 min.", "r²SCAN relaxation in a fixed cell (40 atoms, 12 k-points, cell with vacuum, 5 steps): 21 s on 4 vCPUs (Intel Xeon 6975P-C).", "r²SCAN relaxation in a fixed cell, 7 runs (cell with vacuum): from 18 s (60 atoms, 8 k-points, 5 steps) to 38 s (100 atoms, 8 k-points, 6 steps) on 16 vCPUs (AMD EPYC), summing to 2.9 min.", "r²SCAN single point, 6 runs: from 3 s (10 atoms, 135 k-points) to 22 s (40 atoms, 15 k-points, cell with vacuum) on 4 vCPUs, summing to 74 s.", "r²SCAN single point, 10 runs (cell with vacuum): from 9 s (60 atoms, 6 k-points) to 40 s (100 atoms, 15 k-points) on 16 vCPUs (AMD EPYC), summing to 3.1 min.", "r²SCAN single point with band energies, 4 runs (cell with vacuum): from 21 s (60 atoms, 15 k-points, bands at 22 k-points) to 61 s (100 atoms, 12 k-points, bands at 29 k-points) on 16 vCPUs (AMD EPYC), summing to 3.2 min.", "r²SCAN single point with band energies, 2 runs (10 atoms, bands at 1 k-point): 4 s (4×4×4 k-mesh) and 5 s (108 k-points) on 4 vCPUs (AMD EPYC).", "HSE06 single point with band energies (10 atoms, 4×4×4 k-mesh, bands at 3 k-points): 11 s on 16 vCPUs (AMD EPYC).", "HSE06 single point, 4 runs (6 k-points, cell with vacuum): from 23 s (40 atoms) to 54 s (60 atoms) on 16 vCPUs, summing to 2.5 min.", "Together these used 6.0 vCPU-hours.", "These runs were for 4 cuts of its faces together."]}}